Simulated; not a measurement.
{"formula": "Ba3Ca2Mg2Au4", "space_group": "P-3m1", "property": "Mössbauer parameters", "of": {"nucleus": "197Au"}, "method": {"name": "r²SCAN", "program": "dft", "known_error": "Those of linear gold(I) were 11 to 38% too small, and those of square-planar gold(III) up to 1.9 mm/s off, most of all where the measured one is near zero."}, "notes": ["Spin–orbit coupling is left out, which can move the gradients at and beside Au. In our tests it moved some heavy elements' by next to nothing, and Bi's in Bi₂Se₃ by over half.", "The line was fitted to shifts from −1.47 to +2.45 mm/s, so one outside that range may be further off."], "structure": {"cell": {"a": 4.832, "c": 17.573}, "sites": [["Ba", "1a", 0, 0, 0], ["Ba", "2c", 0, 0, 0.2672], ["Ca", "2d", "1/3", "2/3", 0.4377], ["Mg", "2d", "1/3", "2/3", 0.8644], ["Au", "2d", "1/3", "2/3", 0.1337], ["Au", "2d", "1/3", "2/3", 0.618]], "relaxed_in": "r²SCAN", "starting_structure": "a calculated one from the Alexandria database"}, "values": {"sites": {"Au1": {"isomer_shift_mm_per_s": null, "quadrupole_splitting_mm_per_s": 1.99, "Vzz_1e21_V_per_m2": 18.8, "asymmetry": 0, "Vzz_axis": "along c"}, "Au2": {"isomer_shift_mm_per_s": null, "quadrupole_splitting_mm_per_s": -0.78, "Vzz_1e21_V_per_m2": -7.34, "asymmetry": 0, "Vzz_axis": "along c (towards a neighbouring Ca)"}}}, "ground_state": {"method": "r²SCAN", "program": "dft", "energy_above_hull_meV_per_atom": 91, "magnetic_order": "none"}, "notes_on_the_results": {"notes": ["The parameters are for atoms at rest. Velocities are for the γ ray of 77.3 keV. The splitting has the sign of eQVzz, for the ground level's tabulated quadrupole moment Q of +547 mb (Stone, IAEA, INDC(NDS)-0833, 2021). A site's number counts its element's sites in the structure's order.", "At Au1 the isomer shift comes out as +6.10 mm/s.", "At Au2 the isomer shift comes out as +8.10 mm/s.", "By Löwdin's projections in the DFT code, Au1's d orbitals hold 9.78 electrons, and dxy + dx²−y² − (dxz + dyz)/2 − dz² is −0.01, with z along the axis of Vzz; Au2's d orbitals hold 9.70 electrons, and dxy + dx²−y² − (dxz + dyz)/2 − dz² is 0.00, with z along the axis of Vzz. These counts move charge from anions to cations, so they compare only between sites with like neighbours, and to about 0.03 electron. A positive imbalance makes Vzz more positive, but uneven p orbitals, which aren't counted, often outweigh it.", "The isomer shift is against a source in Pt, from the density at the nucleus by a straight line that is fitted to the measured shifts of 12 sites. It misses those by nearly a fifth of their range, so the shift isn't given as a value."]}, "run_times": {"this_property": ["r²SCAN single point with electric field gradients (11 atoms, 676 k-points): 66 s on 4 vCPUs (Intel Xeon).", "r²SCAN single point with electric field gradients on a coarser k-mesh as a check (11 atoms, 300 k-points): 42 s on 4 vCPUs (Intel Xeon).", "r²SCAN single point (11 atoms, 300 k-points): 32 s on 4 vCPUs (AMD EPYC).", "Together these used 9.3 vCPU-minutes."]}}